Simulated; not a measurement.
{"formula": "Cs2UTeI5", "space_group": "I4mm", "property": "orbital make-up of the electronic states", "method": {"name": "r²SCAN+U (U = 1 eV on uranium), with Löwdin's projections of the states", "program": "dft", "known_error": "We haven't tested it with a U on an f shell, and without a U another choice of orbitals often changes a share by 10 to 60% of itself, and typically moves a centre by 0.1 eV, or by 0.3 for an early metal's d and 0.7 for a metal's p."}, "notes": ["The DFT code projects the states on free atoms' orbitals, made orthogonal by Löwdin's method, and our own script averages over energy, so counts and shares are approximate.", "A shell's centre is the mean energy of the middle 80% of its filled states, over all its element's atoms, and its marks are the means around their 10% and 90% points. Its count includes its share of the bonds, so a formally empty shell has one too.", "Energies are from the valence-band top, and states are counted down to −12 eV, or −17 for Cs 5p, U 6d, Te 5s, Te 5p and I 5p. A shell may have gaps between its marks, so its centre is a mean and needn't be a level. Weight in a distant band can pull a mark far out, and the centre too.", "The U lowers the filled states of the shell that it acts on and raises the empty ones, so these figures depend on its size.", "In reality the 5f states of U are much changed by spin–orbit coupling and by correlation, which are left out, so their figures are only a rough guide.", "The shares of the highest filled and the lowest empty state are means over any states that are degenerate with them. Those within 0.3 eV can differ, since a flatter band nearby can outweigh that state.", "The rest of the states lies in shells that aren't named, such as most elements' outer s, or in no orbital, as between the atoms. Most metals' empty p shells aren't projected on, so their neighbours' counts and shares take in part of that weight.", "The empty d shell of Cs isn't projected on, so the other atoms' shares take in part of that weight.", "The d shell of U is wide enough to take in part of the neighbours' states, so its weight in the filled states can be too high.", "These states are calculated without spin–orbit coupling, which would split Cs 5p, I 5p and Te 5p, and could mix or swap the make-up of the band edges.", "The remaining notes are on the crystal's structure and ground state.", "The ground state's moments on uranium are the spins alone, without the orbital moments that spin–orbit coupling brings. The real moments on uranium, and their order, may be quite different, or they may vanish.", "The ground state's band edges weren't searched for again with spin–orbit coupling, so its gap with that may be too wide. The ground state's two gaps alone don't show whether spin–orbit coupling has inverted the bands.", "In our tests on UO₂, CeO₂ and CeF₃, the gap in r²SCAN+U was about 1 to 3 eV too narrow (against the measured gaps in Chen and Kaltsoyannis, J. Phys. Chem. C 126, 11426, 2022; Lukens et al., Chemical Science, 2023; and Itoh et al., Journal of Luminescence, 2009).", "With spin–orbit coupling a gap in r²SCAN+U is usually too narrow, unless the bands are inverted, so it needn't be nearer the real one than the gap without.", "r²SCAN+U can choose the wrong magnetic order, or give one to a crystal that really has none."], "caution": "The crystal's structure or ground state is in some doubt; see the notes after the results.", "structure": {"cell": {"a": 8.464, "c": 11.877}, "sites": [["Cs", "4b", 0, 0.5, 0], ["U", "2a", 0, 0, 0.242], ["Te", "2a", 0, 0, 0.0041], ["I", "2a", 0, 0, 0.495], ["I", "8c", 0.2509, 0.2509, 0.2497]], "relaxed_in": "r²SCAN+U (U = 1 eV on uranium)", "starting_structure": "a calculated one from the Alexandria database"}, "values": {"filled_shells": {"Cs 5p": {"electrons_per_atom": 6.0, "centre_eV": -8.18, "lower_mark_eV": -8.2, "upper_mark_eV": -8.1}, "U 6d": {"electrons_per_atom": 2.6, "centre_eV": null, "lower_mark_eV": null, "upper_mark_eV": -1.1}, "U 5f": {"electrons_per_atom": 2.8, "centre_eV": -1.19, "lower_mark_eV": -1.9, "upper_mark_eV": -0.3}, "Te 5s": {"electrons_per_atom": 1.8, "centre_eV": -9.36, "lower_mark_eV": -9.6, "upper_mark_eV": -8.3}, "Te 5p": {"electrons_per_atom": 4.4, "centre_eV": -0.65, "lower_mark_eV": -2.2, "upper_mark_eV": -0.2}, "I 5p": {"electrons_per_atom": 5.3, "centre_eV": -2.06, "lower_mark_eV": -3.0, "upper_mark_eV": -1.1}}, "shares_within_0.3_eV_of_the_valence_band_top_percent": {"Te 5p": 54, "I 5p": 26, "U 5f": 15, "U 6d": 4, "the rest": 1}, "shares_within_0.3_eV_of_the_conduction_band_bottom_percent": {"U 5f": 60, "I 5p": 21, "Te 5p": 15, "U 6d": 2, "the rest": 2}, "shares_of_the_highest_filled_state_percent": {"Te 5p": 52, "I 5p": 30, "U 5f": 15, "U 6d": 3, "the rest": 1}, "shares_of_the_lowest_empty_state_percent": {"U 5f": 71, "I 5p": 15, "Te 5p": 10, "U 6d": 1, "the rest": 3}}, "ground_state": {"method": "r²SCAN+U", "program": "dft", "energy_above_hull_meV_per_atom": 126, "magnetic_order": "antiferromagnetic"}, "notes_on_the_results": {"notes": ["Part of U 6d lies far down, among the s bands, which pull its lower mark down to −11.6 eV, and can pull its centre too, which comes out at −3.49 eV, so neither is given as a value.", "The highest energy at which Cs 5p holds most of the states is −8.06 eV, and the next band begins 4.25 eV above that.", "The remaining notes are on the crystal's structure and ground state.", "The electrons with a U may settle in several states, and this is the lowest that a search found in this cell."]}, "run_times": {"this_property": ["r²SCAN+U single point with density of states (18 atoms, 48 k-points, 245-point k-mesh for the density of states, spin-polarised): 3.7 min on 16 vCPUs (Intel Xeon)."]}}